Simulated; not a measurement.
{"formula": "Li3In2", "space_group": "R-3m", "property": "electric field gradients and quadrupole couplings", "method": {"name": "r²SCAN", "program": "dft", "known_error": "In our tests on 74 crystals, 83 quadrupole couplings of various elements lay typically 10% from the measured ones, and within 25% four times in five, though small ones can be far off."}, "notes": ["The gradients are for atoms at rest. Vzz is the tensor's principal value of largest size. A coupling is the size of eQVzz/h, for the isotope's tabulated quadrupole moment Q (Stone, IAEA, INDC(NDS)-0833, 2021). A site's number counts its element's sites in the structure's order.", "Spin–orbit coupling is left out, which can move the gradients at and beside In. In our tests it moved some heavy elements' by next to nothing, and Bi's in Bi₂Se₃ by over half."], "caution": "Some of these results are doubtful; see the notes after them.", "structure": {"cell": {"a": 4.732, "c": 14.652}, "sites": [["Li", "3a", 0, 0, 0], ["Li", "6c", 0, 0, 0.4037], ["In", "6c", 0, 0, 0.2065]], "relaxed_in": "r²SCAN", "starting_structure": "a measured one from the Crystallography Open Database"}, "values": {"sites": {"Li1": {"Vzz_1e21_V_per_m2": -0.03}, "Li2": {"Vzz_1e21_V_per_m2": -0.01}, "In": {"Vzz_1e21_V_per_m2": 0.86, "asymmetry": 0.0, "Vzz_axis": "along c (towards a neighbouring Li)", "isotope": "115In", "quadrupole_coupling_size_MHz": 16.1, "highest_NQR_line_MHz": 2.69}}}, "ground_state": {"method": "r²SCAN", "program": "dft", "energy_above_hull_meV_per_atom": 0, "magnetic_order": "none"}, "notes_on_the_results": {"notes": ["By Löwdin's projections, In's p orbital along the axis of Vzz holds 0.99 electrons, and the two across it 0.87 each on average. These counts move charge from anions to cations, so they compare only between sites with like neighbours, and to about 0.03 electron. In our tests an imbalance of under 0.2 electron followed the gradient poorly.", "At Li1 and Li2, a coarser mesh of k-points may change the gradient by up to a quarter, or by 0.04 × 10²¹ V/m² where it is small.", "At Li1 the asymmetry comes out as 0.00, and 7Li's coupling and highest NQR line as 0.033 and 0.017 MHz. Only Vzz is given as a value, and it shows only that the gradient is near zero, since in a metal so small a one may be mostly the k-mesh's noise.", "At Li2 the asymmetry comes out as 0.00, and 7Li's coupling and highest NQR line as 0.0075 and 0.0037 MHz. Only Vzz is given as a value, and it shows only that the gradient is near zero, since in a metal so small a one may be mostly the k-mesh's noise."]}, "run_times": {"this_property": ["r²SCAN single point with electric field gradients (5 atoms, 17×17×17 k-mesh): 7 s on 16 vCPUs (AMD EPYC).", "r²SCAN single point with electric field gradients (5 atoms, 1,960 k-points): 11 s on 4 vCPUs (AMD EPYC).", "r²SCAN single point (5 atoms, 11×11×11 k-mesh): 10 s on 4 vCPUs (AMD EPYC).", "Together these used 3.3 vCPU-minutes."]}}